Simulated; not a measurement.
{"formula": "SrSnO3", "space_group": "Pnma", "property": "electric field gradients and quadrupole couplings", "method": {"name": "r²SCAN", "program": "dft", "known_error": "In our tests on 74 crystals, 83 quadrupole couplings of various elements lay typically 10% from the measured ones, and within 25% four times in five, though small ones can be far off."}, "notes": ["The gradients are for atoms at rest. Vzz is the tensor's principal value of largest size. A coupling is the size of eQVzz/h, for the isotope's tabulated quadrupole moment Q (Stone, IAEA, INDC(NDS)-0833, 2021). A site's number counts its element's sites in the structure's order.", "Spin–orbit coupling is left out, which can move the gradients at and beside Sn. In our tests it moved some heavy elements' by next to nothing, and Bi's in Bi₂Se₃ by over half.", "The remaining notes are on the crystal's structure and ground state.", "The gap in r²SCAN is typically 20 to 30% too narrow, by our tests."], "structure": {"cell": {"a": 5.73, "b": 8.09, "c": 5.72}, "sites": [["Sr", "4c", 0.0272, 0.25, 0.4945], ["Sn", "4a", 0, 0, 0], ["O", "4c", 0.4863, 0.25, 0.5671], ["O", "8d", 0.217, 0.5353, 0.7166]], "relaxed_in": "r²SCAN", "starting_structure": "a measured one from the Crystallography Open Database"}, "values": {"sites": {"Sr": {"Vzz_1e21_V_per_m2": -4.73, "asymmetry": 0.67, "isotope": "87Sr", "quadrupole_coupling_size_MHz": 34.9, "highest_NQR_line_MHz": 5.6}, "Sn": {"Vzz_1e21_V_per_m2": 0.74, "asymmetry": 0.07}, "O1": {"Vzz_1e21_V_per_m2": 9.54, "asymmetry": 0.03, "Vzz_axis": "along b (towards a neighbouring Sn)", "isotope": "17O", "quadrupole_coupling_size_MHz": 5.9, "highest_NQR_line_MHz": 1.77}, "O2": {"Vzz_1e21_V_per_m2": 9.47, "asymmetry": 0.01, "Vzz_axis": "towards a neighbouring Sn", "isotope": "17O", "quadrupole_coupling_size_MHz": 5.86, "highest_NQR_line_MHz": 1.76}}}, "measured": ["The measured quadrupole coupling of its Sr atoms is 31.6 MHz, for ⁸⁷Sr, by nuclear magnetic resonance (Faucher, thesis, 2016).", "The measured asymmetry of the field gradient of its Sr atoms is 0.73, by nuclear magnetic resonance (Faucher, thesis, 2016)."], "ground_state": {"method": "r²SCAN", "program": "dft", "energy_above_hull_meV_per_atom": 0, "magnetic_order": "none"}, "notes_on_the_results": {"notes": ["By Löwdin's projections, O1's p orbital along the axis of Vzz holds 1.53 electrons, and the two across it 1.78 each on average; O2's p orbital along the axis of Vzz holds 1.53 electrons, and the two across it 1.78 each on average. These counts move charge from anions to cations, so they compare only between sites with like neighbours, and to about 0.03 electron. They can explain a change of tens of percent in a gradient, but no smaller one."]}, "run_times": {"this_property": ["r²SCAN single point with electric field gradients (20 atoms, 150 k-points): 20 s on 4 vCPUs (AMD EPYC).", "r²SCAN single point (20 atoms, 150 k-points): 41 s on 4 vCPUs (Intel Xeon).", "Together these used 4.1 vCPU-minutes."]}}